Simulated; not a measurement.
{"formula": "NH4SnBr3", "space_group": "P2_1", "property": "orbital make-up of the electronic states", "method": {"name": "r²SCAN+rVV10, with Löwdin's projections of the states", "program": "our DFT code", "known_error": "In our tests on 61 crystals, our DFT code and VASP agreed within 0.05 eV on a centre and 1 point on a share nine times in ten, but another choice of orbitals often changes a share by 10 to 60% of itself, and typically moves a centre by 0.1 eV, or by 0.3 for an early metal's d and 0.7 for a metal's p."}, "notes": ["Our DFT code projects the states on free atoms' orbitals, made orthogonal by Löwdin's method, and our own script averages over energy, so counts and shares are approximate.", "A shell's centre is the mean energy of the middle 80% of its filled states, over all its element's atoms, and its marks are the means around their 10% and 90% points. Its count includes its share of the bonds, so a formally empty shell has one too.", "What a shell has below the lowest energy that is counted, as in the 2s bands of N, O and F, is left out, so its count can be short.", "Energies are from the valence-band top, and states are counted down to −12 eV, or −17 for Sn 5s. A shell may have gaps between its marks, so its centre is a mean and needn't be a level. Weight in a distant band can pull a mark far out, and the centre too.", "The shares of the highest filled and the lowest empty state are means over any states that are degenerate with them. Those within 0.3 eV can differ, since a flatter band nearby can outweigh that state.", "The rest of the states lies in shells that aren't named, such as most elements' outer s, or in no orbital, as between the atoms.", "These states are calculated without spin–orbit coupling, which would split Br 4p and Sn 5p.", "The remaining notes are on the crystal's structure and ground state.", "The gap in r²SCAN+rVV10 is typically 20 to 30% too narrow, by our tests.", "With spin–orbit coupling a gap in r²SCAN+rVV10 is usually too narrow, so it needn't be nearer the real one than the gap without."], "values": {"filled_shells": {"N 2p": {"electrons_per_atom": 4.2, "centre_eV": -9.23, "lower_mark_eV": -9.4, "upper_mark_eV": -8.8}, "H 1s": {"electrons_per_atom": 0.5, "centre_eV": -9.23, "lower_mark_eV": -9.4, "upper_mark_eV": -7.9}, "Sn 5s": {"electrons_per_atom": 2.0, "centre_eV": -5.17, "lower_mark_eV": -7.7, "upper_mark_eV": -0.5}, "Sn 5p": {"electrons_per_atom": 1.2, "centre_eV": -3.37, "lower_mark_eV": -3.9, "upper_mark_eV": -2.3}, "Br 4p": {"electrons_per_atom": 5.5, "centre_eV": -2.46, "lower_mark_eV": -4.0, "upper_mark_eV": -1.3}}, "shares_within_0.3_eV_of_the_valence_band_top_percent": {"Br 4p": 65, "Sn 5s": 31, "Sn 5p": 3, "the rest": 2}, "shares_within_0.3_eV_of_the_conduction_band_bottom_percent": {"Sn 5p": 76, "Br 4p": 10, "H 1s": 2, "the rest": 12}, "shares_of_the_highest_filled_state_percent": {"Br 4p": 65, "Sn 5s": 31, "Sn 5p": 2, "the rest": 1}, "shares_of_the_lowest_empty_state_percent": {"Sn 5p": 76, "Br 4p": 7, "H 1s": 3, "the rest": 14}}, "structure": {"cell": {"a": 4.352, "b": 11.099, "c": 7.379, "beta": 106.75}, "sites": [["N", "2a", 0.2365, 0, 0.4948], ["H", "2a", 0.0343, 0.0228, 0.3887], ["H", "2a", 0.1702, 0.9707, 0.6105], ["H", "2a", 0.3636, 0.934, 0.4495], ["H", "2a", 0.3742, 0.0758, 0.5337], ["Sn", "2a", 0.0275, 0.7372, 0.0234], ["Br", "2a", 0.0875, 0.4963, 0.1414], ["Br", "2a", 0.3621, 0.2903, 0.6891], ["Br", "2a", 0.3651, 0.6838, 0.7493]], "relaxed_in": "r²SCAN+rVV10", "starting_structure": "a calculated one from the Alexandria database"}, "ground_state": {"method": "r²SCAN+rVV10", "program": "our DFT code", "energy_above_hull_meV_per_atom": 8, "magnetic_order": "none"}, "notes_on_the_results": {"notes": ["The remaining notes are on the crystal's structure and ground state.", "The crystal's relaxation began in space group P1 with 18 atoms in the primitive cell, and ended within 0.03 Å of the higher symmetry of space group P2_1."]}, "run_times": {"this_property": ["Our DFT code, r²SCAN+rVV10 single point with density of states (18 atoms, 72 k-points, 520-point k-mesh for the density of states): 1.7 min on 16 vCPUs (Intel Xeon)."]}}